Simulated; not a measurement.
{"formula": "Al(OH)2Br·2H2O", "space_group": "C2/c", "property": "shifts of the vibrations at Γ with pressure", "method": {"name": "harmonic modes at Γ, from force constants by displacements in r²SCAN+rVV10, in cells with 2% less and more volume, with the shape and atoms relaxed", "program": "The DFT code, with our own scripts for the modes and their slopes", "known_error": "In our tests on 14 insulators without moments, half of 62 measured slopes, all under 10 cm⁻¹ per GPa, were met within 0.4, and nine in ten within 1.1."}, "notes": ["A Grüneisen parameter is −d ln ν/d ln V, and a slope is that times the frequency over the bulk modulus, both at zero pressure and 0 K.", "Under 50 cm⁻¹ neither a Grüneisen parameter nor a slope counts as a value, since a small error in the forces can change them much.", "In our tests, two codes' Grüneisen parameters differed by up to 0.15 for lines above 170 cm⁻¹, and mostly by up to 0.4 for those from 90 to 150, and none under 90 was compared. For a line near 90 cm⁻¹ that pressure softens fast, they were −5.9 and −4.4.", "Polar modes are taken at their transverse frequencies.", "The cell's angles change too, so the axes' changes needn't add up to the volume's.", "The remaining notes are on the crystal's structure and ground state.", "The gap in r²SCAN+rVV10 is typically 20 to 30% too narrow, by our tests."], "caution": "Some of these results are doubtful; see the notes after them.", "values": {"highest_mode_slope_cm-1_per_GPa": null, "highest_mode_gruneisen_parameter": null, "least_gruneisen_parameter_of_modes_from_50_cm-1": null, "modes": [{"frequency_cm-1": 23, "symmetry": "Bg", "allowed_in": "Raman", "gruneisen_parameter": null, "slope_cm-1_per_GPa": null, "kinetic_energy_and_motion": "Br 71%, O 24%"}, {"frequency_cm-1": 67, "symmetry": "Ag", "allowed_in": "Raman", "gruneisen_parameter": 1.1, "slope_cm-1_per_GPa": 3.0, "kinetic_energy_and_motion": "Br 97%"}, {"frequency_cm-1": 90, "symmetry": "Bu", "allowed_in": "infrared", "gruneisen_parameter": 0.4, "slope_cm-1_per_GPa": 1.7, "kinetic_energy_and_motion": "Br 41%, O 40%, Al 17%"}, {"frequency_cm-1": 91, "symmetry": "Au", "allowed_in": "infrared", "gruneisen_parameter": 0.4, "slope_cm-1_per_GPa": 1.7, "kinetic_energy_and_motion": "Br 51%, O 33%"}, {"frequency_cm-1": 91, "symmetry": "Bg", "allowed_in": "Raman", "gruneisen_parameter": 1.4, "slope_cm-1_per_GPa": 5.6, "kinetic_energy_and_motion": "Br 94%"}, {"frequency_cm-1": 101, "symmetry": "Bu", "allowed_in": "infrared", "gruneisen_parameter": 1.7, "slope_cm-1_per_GPa": 7.4, "kinetic_energy_and_motion": "O 48%, Br 40%"}, {"frequency_cm-1": 119, "symmetry": "Bg", "allowed_in": "Raman", "gruneisen_parameter": 1.8, "slope_cm-1_per_GPa": 9.4, "kinetic_energy_and_motion": "O 66%, Br 25%"}, {"frequency_cm-1": 153, "symmetry": "Bu", "allowed_in": "infrared", "gruneisen_parameter": 1.2, "slope_cm-1_per_GPa": 8.1, "kinetic_energy_and_motion": "O 58%, Br 26%"}, {"frequency_cm-1": 189, "symmetry": "Au", "allowed_in": "infrared", "gruneisen_parameter": 0.58, "slope_cm-1_per_GPa": 4.7, "kinetic_energy_and_motion": "O 82%; shifts H₂O groups"}, {"frequency_cm-1": 189, "symmetry": "Bg", "allowed_in": "Raman", "gruneisen_parameter": null, "slope_cm-1_per_GPa": null, "kinetic_energy_and_motion": "O 80%; shifts H₂O groups"}, {"frequency_cm-1": 197, "symmetry": "Ag", "allowed_in": "Raman", "gruneisen_parameter": 1.16, "slope_cm-1_per_GPa": 9.8, "kinetic_energy_and_motion": "O 84%; shifts H₂O groups"}, {"frequency_cm-1": 217, "symmetry": "Ag", "allowed_in": "Raman", "gruneisen_parameter": 0.05, "slope_cm-1_per_GPa": 0.5, "kinetic_energy_and_motion": "O 87%; shifts H₂O groups"}, {"frequency_cm-1": 217, "symmetry": "Bu", "allowed_in": "infrared", "gruneisen_parameter": 0.82, "slope_cm-1_per_GPa": 7.7, "kinetic_energy_and_motion": "O 76%; shifts H₂O groups"}, {"frequency_cm-1": 222, "symmetry": "Bg", "allowed_in": "Raman", "gruneisen_parameter": null, "slope_cm-1_per_GPa": null, "kinetic_energy_and_motion": "O 86%"}, {"frequency_cm-1": 263, "symmetry": "Bg", "allowed_in": "Raman", "gruneisen_parameter": 0.18, "slope_cm-1_per_GPa": 2.0, "kinetic_energy_and_motion": "Al 49%, O 35%, H 16%"}, {"frequency_cm-1": 272, "symmetry": "Ag", "allowed_in": "Raman", "gruneisen_parameter": 0.37, "slope_cm-1_per_GPa": 4.3, "kinetic_energy_and_motion": "O 84%"}, {"frequency_cm-1": 281, "symmetry": "Au", "allowed_in": "infrared", "gruneisen_parameter": null, "slope_cm-1_per_GPa": null, "kinetic_energy_and_motion": "O 78%, H 20%; shifts H₂O groups"}, {"frequency_cm-1": 310, "symmetry": "Au", "allowed_in": "infrared", "gruneisen_parameter": null, "slope_cm-1_per_GPa": null, "kinetic_energy_and_motion": "O 74%"}, {"frequency_cm-1": 312, "symmetry": "Bu", "allowed_in": "infrared", "gruneisen_parameter": null, "slope_cm-1_per_GPa": null, "kinetic_energy_and_motion": "O 77%"}, {"frequency_cm-1": 326, "symmetry": "Ag", "allowed_in": "Raman", "gruneisen_parameter": 0.26, "slope_cm-1_per_GPa": 3.7, "kinetic_energy_and_motion": "O 45%, Al 43%"}, {"frequency_cm-1": 358, "symmetry": "Bg", "allowed_in": "Raman", "gruneisen_parameter": null, "slope_cm-1_per_GPa": null, "kinetic_energy_and_motion": "H 79%, O 16%"}, {"frequency_cm-1": 375, "symmetry": "Bg", "allowed_in": "Raman", "gruneisen_parameter": null, "slope_cm-1_per_GPa": null, "kinetic_energy_and_motion": "O 47%, H 44%"}, {"frequency_cm-1": 386, "symmetry": "Bu", "allowed_in": "infrared", "gruneisen_parameter": 0.68, "slope_cm-1_per_GPa": 11.3, "kinetic_energy_and_motion": "O 73%, H 20%; shifts H₂O groups"}, {"frequency_cm-1": 397, "symmetry": "Bu", "allowed_in": "infrared", "gruneisen_parameter": null, "slope_cm-1_per_GPa": null, "kinetic_energy_and_motion": "H 88%; turns H₂O groups"}, {"frequency_cm-1": 403, "symmetry": "Bg", "allowed_in": "Raman", "gruneisen_parameter": null, "slope_cm-1_per_GPa": null, "kinetic_energy_and_motion": "H 80%, O 17%; turns OH groups"}, {"frequency_cm-1": 406, "symmetry": "Ag", "allowed_in": "Raman", "gruneisen_parameter": null, "slope_cm-1_per_GPa": null, "kinetic_energy_and_motion": "H 81%, O 19%"}, {"frequency_cm-1": 424, "symmetry": "Au", "allowed_in": "infrared", "gruneisen_parameter": null, "slope_cm-1_per_GPa": null, "kinetic_energy_and_motion": "O 68%, H 29%"}, {"frequency_cm-1": 426, "symmetry": "Ag", "allowed_in": "Raman", "gruneisen_parameter": null, "slope_cm-1_per_GPa": null, "kinetic_energy_and_motion": "O 70%, H 26%; shifts OH groups"}, {"frequency_cm-1": 447, "symmetry": "Au", "allowed_in": "infrared", "gruneisen_parameter": null, "slope_cm-1_per_GPa": null, "kinetic_energy_and_motion": "H 63%, O 36%"}, {"frequency_cm-1": 465, "symmetry": "Ag", "allowed_in": "Raman", "gruneisen_parameter": null, "slope_cm-1_per_GPa": null, "kinetic_energy_and_motion": "H 97%"}, {"frequency_cm-1": 485, "symmetry": "Bu", "allowed_in": "infrared", "gruneisen_parameter": null, "slope_cm-1_per_GPa": null, "kinetic_energy_and_motion": "H 93%; turns OH groups"}, {"frequency_cm-1": 500, "symmetry": "Bg", "allowed_in": "Raman", "gruneisen_parameter": 0.02, "slope_cm-1_per_GPa": 0.4, "kinetic_energy_and_motion": "Al 54%, O 39%"}, {"frequency_cm-1": 519, "symmetry": "Ag", "allowed_in": "Raman", "gruneisen_parameter": 0.54, "slope_cm-1_per_GPa": 12.2, "kinetic_energy_and_motion": "O 56%, Al 33%; stretches Al–O"}, {"frequency_cm-1": 527, "symmetry": "Au", "allowed_in": "infrared", "gruneisen_parameter": 0.2, "slope_cm-1_per_GPa": 4.6, "kinetic_energy_and_motion": "H 42%, O 41%, Al 17%; stretches Al–O"}, {"frequency_cm-1": 538, "symmetry": "Au", "allowed_in": "infrared", "gruneisen_parameter": null, "slope_cm-1_per_GPa": null, "kinetic_energy_and_motion": "H 66%, O 21%"}, {"frequency_cm-1": 553, "symmetry": "Bu", "allowed_in": "infrared", "gruneisen_parameter": null, "slope_cm-1_per_GPa": null, "kinetic_energy_and_motion": "O 41%, H 33%, Al 26%; stretches Al–O"}, {"frequency_cm-1": 573, "symmetry": "Bg", "allowed_in": "Raman", "gruneisen_parameter": 0.45, "slope_cm-1_per_GPa": 11.1, "kinetic_energy_and_motion": "O 61%, Al 30%; shifts OH groups"}, {"frequency_cm-1": 590, "symmetry": "Au", "allowed_in": "infrared", "gruneisen_parameter": 0.27, "slope_cm-1_per_GPa": 7.0, "kinetic_energy_and_motion": "O 64%, H 28%; shifts OH groups"}, {"frequency_cm-1": 610, "symmetry": "Bu", "allowed_in": "infrared", "gruneisen_parameter": -0.05, "slope_cm-1_per_GPa": -1.4, "kinetic_energy_and_motion": "H 52%, Al 27%, O 22%; stretches Al–O"}, {"frequency_cm-1": 629, "symmetry": "Bu", "allowed_in": "infrared", "gruneisen_parameter": 0.27, "slope_cm-1_per_GPa": 7.5, "kinetic_energy_and_motion": "H 52%, O 25%, Al 22%; stretches Al–O"}, {"frequency_cm-1": 638, "symmetry": "Ag", "allowed_in": "Raman", "gruneisen_parameter": 0.18, "slope_cm-1_per_GPa": 5.1, "kinetic_energy_and_motion": "O 85%; shifts OH groups"}, {"frequency_cm-1": 647, "symmetry": "Bg", "allowed_in": "Raman", "gruneisen_parameter": -0.41, "slope_cm-1_per_GPa": -11.3, "kinetic_energy_and_motion": "H 79%, O 21%; turns H₂O groups"}, {"frequency_cm-1": 663, "symmetry": "Au", "allowed_in": "infrared", "gruneisen_parameter": null, "slope_cm-1_per_GPa": null, "kinetic_energy_and_motion": "H 76%, O 18%; turns H₂O groups"}, {"frequency_cm-1": 700, "symmetry": "Ag", "allowed_in": "Raman", "gruneisen_parameter": -0.62, "slope_cm-1_per_GPa": -18.7, "kinetic_energy_and_motion": "H 84%, O 15%; turns H₂O groups"}, {"frequency_cm-1": 704, "symmetry": "Bg", "allowed_in": "Raman", "gruneisen_parameter": 0.28, "slope_cm-1_per_GPa": 8.4, "kinetic_energy_and_motion": "O 43%, Al 30%, H 28%; stretches Al–O"}, {"frequency_cm-1": 713, "symmetry": "Bg", "allowed_in": "Raman", "gruneisen_parameter": 0.22, "slope_cm-1_per_GPa": 6.7, "kinetic_energy_and_motion": "H 70%, O 21%; turns H₂O groups"}, {"frequency_cm-1": 749, "symmetry": "Ag", "allowed_in": "Raman", "gruneisen_parameter": 0.36, "slope_cm-1_per_GPa": 11.7, "kinetic_energy_and_motion": "H 83%; turns H₂O groups"}, {"frequency_cm-1": 762, "symmetry": "Au", "allowed_in": "infrared", "gruneisen_parameter": 0.21, "slope_cm-1_per_GPa": 6.9, "kinetic_energy_and_motion": "H 85%; turns H₂O groups"}, {"frequency_cm-1": 791, "symmetry": "Bu", "allowed_in": "infrared", "gruneisen_parameter": 0.38, "slope_cm-1_per_GPa": 13.0, "kinetic_energy_and_motion": "H 62%, Al 22%, O 15%; turns H₂O groups"}, {"frequency_cm-1": 922, "symmetry": "Ag", "allowed_in": "Raman", "gruneisen_parameter": -0.42, "slope_cm-1_per_GPa": -16.6, "kinetic_energy_and_motion": "H 87%; turns OH groups"}, {"frequency_cm-1": 938, "symmetry": "Bu", "allowed_in": "infrared", "gruneisen_parameter": -0.35, "slope_cm-1_per_GPa": -14.3, "kinetic_energy_and_motion": "H 87%; turns OH groups"}, {"frequency_cm-1": 951, "symmetry": "Bg", "allowed_in": "Raman", "gruneisen_parameter": -0.09, "slope_cm-1_per_GPa": -3.7, "kinetic_energy_and_motion": "H 84%, O 15%; turns OH groups"}, {"frequency_cm-1": 966, "symmetry": "Au", "allowed_in": "infrared", "gruneisen_parameter": -0.17, "slope_cm-1_per_GPa": -7.1, "kinetic_energy_and_motion": "H 86%; turns OH groups"}, {"frequency_cm-1": 1629, "symmetry": "Bu", "allowed_in": "infrared", "gruneisen_parameter": -0.01, "slope_cm-1_per_GPa": -0.7, "kinetic_energy_and_motion": "H 93%; bends H₂O groups"}, {"frequency_cm-1": 1644, "symmetry": "Au", "allowed_in": "infrared", "gruneisen_parameter": -0.09, "slope_cm-1_per_GPa": -6.6, "kinetic_energy_and_motion": "H 93%; bends H₂O groups"}, {"frequency_cm-1": 1644, "symmetry": "Bg", "allowed_in": "Raman", "gruneisen_parameter": 0.06, "slope_cm-1_per_GPa": 4.5, "kinetic_energy_and_motion": "H 93%; bends H₂O groups"}, {"frequency_cm-1": 1654, "symmetry": "Ag", "allowed_in": "Raman", "gruneisen_parameter": -0.03, "slope_cm-1_per_GPa": -2.0, "kinetic_energy_and_motion": "H 93%; bends H₂O groups"}, {"frequency_cm-1": 3411, "symmetry": "Bu", "allowed_in": "infrared", "gruneisen_parameter": -0.06, "slope_cm-1_per_GPa": -8.5, "kinetic_energy_and_motion": "H 95%; stretches O–H"}, {"frequency_cm-1": 3417, "symmetry": "Bg", "allowed_in": "Raman", "gruneisen_parameter": -0.05, "slope_cm-1_per_GPa": -7.3, "kinetic_energy_and_motion": "H 94%; stretches O–H"}, {"frequency_cm-1": 3438, "symmetry": "Ag", "allowed_in": "Raman", "gruneisen_parameter": -0.04, "slope_cm-1_per_GPa": -6.0, "kinetic_energy_and_motion": "H 94%; stretches O–H"}, {"frequency_cm-1": 3442, "symmetry": "Au", "allowed_in": "infrared", "gruneisen_parameter": -0.06, "slope_cm-1_per_GPa": -9.1, "kinetic_energy_and_motion": "H 96%; stretches O–H"}, {"frequency_cm-1": 3493, "symmetry": "Bu", "allowed_in": "infrared", "gruneisen_parameter": -0.13, "slope_cm-1_per_GPa": -20.2, "kinetic_energy_and_motion": "H 94%; stretches O–H"}, {"frequency_cm-1": 3498, "symmetry": "Bg", "allowed_in": "Raman", "gruneisen_parameter": -0.12, "slope_cm-1_per_GPa": -18.8, "kinetic_energy_and_motion": "H 94%; stretches O–H"}, {"frequency_cm-1": 3528, "symmetry": "Ag", "allowed_in": "Raman", "gruneisen_parameter": -0.08, "slope_cm-1_per_GPa": -11.4, "kinetic_energy_and_motion": "H 95%; stretches O–H"}, {"frequency_cm-1": 3548, "symmetry": "Au", "allowed_in": "infrared", "gruneisen_parameter": -0.07, "slope_cm-1_per_GPa": -10.9, "kinetic_energy_and_motion": "H 93%; stretches O–H antisymmetrically"}, {"frequency_cm-1": 3708, "symmetry": "Bg", "allowed_in": "Raman", "gruneisen_parameter": null, "slope_cm-1_per_GPa": null, "kinetic_energy_and_motion": "H 94%; stretches O–H"}, {"frequency_cm-1": 3717, "symmetry": "Bu", "allowed_in": "infrared", "gruneisen_parameter": null, "slope_cm-1_per_GPa": null, "kinetic_energy_and_motion": "H 94%; stretches O–H"}, {"frequency_cm-1": 3737, "symmetry": "Au", "allowed_in": "infrared", "gruneisen_parameter": null, "slope_cm-1_per_GPa": null, "kinetic_energy_and_motion": "H 94%; stretches O–H"}, {"frequency_cm-1": 3741, "symmetry": "Ag", "allowed_in": "Raman", "gruneisen_parameter": null, "slope_cm-1_per_GPa": null, "kinetic_energy_and_motion": "H 94%; stretches O–H"}], "bulk_modulus_GPa": 23, "percent_change_of_axes_for_1_percent_of_volume": {"a": 0.17, "b": 1.05, "c": 0.15}}, "structure": {"cell": {"a": 9.068, "b": 13.168, "c": 5.142, "beta": 122.93}, "sites": [["Al", "4e", 0, 0.0502, 0.25], ["O", "8f", 0.1312, 0.0403, 0.6764], ["O", "8f", 0.1448, 0.1639, 0.2708], ["H", "8f", 0.0902, 0.2162, 0.1094], ["H", "8f", 0.2386, 0.0741, 0.8271], ["H", "8f", 0.2576, 0.1493, 0.2962], ["Br", "4e", 0, 0.6553, 0.25]], "relaxed_in": "r²SCAN+rVV10", "starting_structure": "a measured one from the Crystallography Open Database"}, "ground_state": {"method": "r²SCAN+rVV10", "program": "dft", "energy_above_hull_meV_per_atom": 3, "magnetic_order": "none"}, "notes_on_the_results": {"notes": ["The lines at 23, 189, 222, 281, 310, 312, 358, 375, 397, 403, 406, 424, 426, 447, 465, 485, 538, 553, 663, 3708, 3717, 3737 and 3741 cm⁻¹ move too unevenly on the two sides to have a single slope. Squeezing and stretching give Grüneisen parameters of −12.47 and −24.99 at 23 cm⁻¹; 1.73 and 0.53 at 189 cm⁻¹; 0.92 and −0.04 at 222 cm⁻¹; 0.89 and −0.55 at 281 cm⁻¹; 0.74 and −0.72 at 310 cm⁻¹; 0.65 and −0.27 at 312 cm⁻¹; 1.14 and −1.11 at 358 cm⁻¹; 0.66 and 0.22 at 375 cm⁻¹; 0.26 and −0.25 at 397 cm⁻¹; 2.35 and −3.05 at 403 cm⁻¹; 0.88 and −1.90 at 406 cm⁻¹; 0.88 and −0.47 at 424 cm⁻¹; 0.90 and 0.15 at 426 cm⁻¹; 1.07 and −1.47 at 447 cm⁻¹; 0.76 and −2.34 at 465 cm⁻¹; 1.10 and −2.50 at 485 cm⁻¹; 0.46 and 0.08 at 538 cm⁻¹; 0.45 and 0.06 at 553 cm⁻¹; 0.15 and −0.20 at 663 cm⁻¹; −0.06 and 0.04 at 3708 cm⁻¹; −0.06 and 0.05 at 3717 cm⁻¹; −0.04 and 0.06 at 3737 cm⁻¹; −0.04 and 0.06 at 3741 cm⁻¹. Any other figure for such a line is the mean of the two sides', and counts as no value.", "In its harmonic spectrum, by frozen waves, a mode at Γ or on the zone's boundary is too soft, beside the calculation's noise, to be sure of its frequency or that it's real."]}, "run_times": {"this_property": ["r²SCAN+rVV10 relaxation in a fixed cell, 9 runs (24 atoms, 160 k-points): from 9 s (1 step) to 24 s (5 steps) on 16 vCPUs (AMD EPYC), summing to 2.8 min.", "r²SCAN+rVV10 finite-difference Γ-point phonons with their ground state, 3 runs (24 atoms, 45 k-points): 93 s to 1.8 min each on 16 vCPUs (Intel Xeon), summing to 5.0 min.", "Together these used 2.1 vCPU-hours."]}}